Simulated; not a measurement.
{"formula": "LiPaNpO6", "space_group": "P-31c", "property": "magnetic ordering temperature, exchange couplings and magnons", "method": {"name": "r²SCAN fit to collinear orders' energies, with a classical Monte Carlo", "program": "The DFT code and UppASD 6.0.2", "known_error": "Our tests had too few crystals with such spins to give its error."}, "notes": ["These values belong to the calculated collinear order, which may well not be the real one, and another order would have others.", "The couplings are from the energies of collinear orders, with the relaxed crystal held. 10 runs were made, in cells of up to 36 atoms. The k-meshes have 24 to 48 points.", "The Curie–Weiss temperature is much rougher than an ordering temperature, and can have the wrong sign where couplings compete.", "With the same couplings, quantum spins S would have mean-field and Curie–Weiss temperatures (S + 1)/S times as large as these classical ones.", "The remaining notes are on the crystal's structure and ground state.", "Few compounds of Pa have been made, so a missing competing phase is likelier than usual.", "A partly filled 5f shell has several states in r²SCAN, and a calculation can end in one that is up to 0.1 eV per atom above the lowest, with another gap and another ranking of the magnetic orders.", "The ground state's moments on neptunium are the spins alone, without the orbital moments that spin–orbit coupling brings. The real moments on neptunium, and their order, may be quite different, or they may vanish.", "r²SCAN puts the filled 5f levels of neptunium too high and the empty ones too low, so the real gap may be much wider than r²SCAN's, as it was by 1.5 to 2 eV in our tests of three dioxides.", "With spin–orbit coupling a gap in r²SCAN is usually too narrow, so it needn't be nearer the real one than the gap without.", "r²SCAN can choose the wrong magnetic order, or give one to a crystal that really has none."], "caution": "Some of these results are doubtful; see the notes after them.", "values": {"neel_temperature_K": null}, "structure": {"cell": {"a": 5.276, "c": 9.813}, "sites": [["Li", "2c", "1/3", "2/3", 0.25], ["Pa", "2b", 0, 0, 0], ["Np", "2d", "2/3", "1/3", 0.25], ["O", "12i", 0.013, 0.3419, 0.6317]], "relaxed_in": "r²SCAN", "starting_structure": "a calculated one from the Alexandria database"}, "ground_state": {"method": "r²SCAN", "program": "dft", "energy_above_hull_meV_per_atom": 43, "magnetic_order": "antiferromagnetic", "kind_of_order_is_decided_in_this_method": false}, "notes_on_the_results": {"notes": ["Because of the f moments of Np, none of the figures below is given as a value.", "They are fitted to E = −Σ J e·e over pairs of unit vectors, so a positive J favours parallel spins. There are 3 couplings, out to 7.8 Å, which take in those of longer bonds. The fit misses the energies by 0.00 meV per spin, where those energies span 0.60 meV per spin. The spins are Np 1.0 μB, by the orders' net moments. Spin–orbit coupling is left out, and the functional describes the f moments of Np badly, so what follows may be far from the truth.", "The chief couplings in meV, each with the first atom's number of such neighbours and how their spins lie: Np–Np +0.09 (6 at 5.28 Å, parallel), −0.03 (6 at 5.78 Å, opposed), −0.03 (6 at 7.82 Å, opposed).", "All of one atom's couplings add up to: Np +0.92 meV. In such a sum each counts as positive where it favours this order. In the model, parallel spins lie 0.36 meV per spin above this order, with the structure held.", "In the model this order is stable against every small turn, so no spiral, canting or other order lies lower.", "In a classical Monte Carlo (UppASD) it orders at 2.9 K, against 3.5 K in mean field. The Curie–Weiss temperature is +0.80 K for these classical spins.", "Magnons, by UppASD's linear spin-wave theory without anisotropy: their band is 2.4 meV wide, and long waves travel at 0.62 km/s.", "The remaining notes are on the crystal's structure and ground state.", "The magnetic order is undecided, since the lowest states are too close to rank with confidence."]}, "run_times": {"this_property": ["r²SCAN single point, 2 runs (18 atoms, 48 k-points, spin-polarised): 43 to 64 s each on 4 vCPUs (Intel Xeon).", "r²SCAN single point, 8 runs (36 atoms, spin-polarised): from 31 s (48 k-points) to 2.0 min (24 k-points) on 16 vCPUs (Intel Xeon), summing to 6.3 min.", "UppASD, classical Heisenberg Monte Carlo temperature scan with the model's ground state and spin waves (2 spins and 18 couplings per cell, supercells of some thousands of spins): 20 s on 16 vCPUs (AMD EPYC).", "Together these used 1.9 vCPU-hours."]}}